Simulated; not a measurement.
{"formula": "Sc2S3", "space_group": "Fddd", "property": "core-level shift in X-ray photoemission", "of": {"line": "S 2p", "reference": "2H-TaS₂, in space group 194"}, "method": {"name": "r²SCAN without spin–orbit coupling, with a core electron taken out of one atom in a supercell of 60 atoms, and the valence electrons relaxed (ΔSCF). Our own script subtracts the reference crystal's result", "program": "VASP 6.6.1, with our DFT code and pydefect 0.10.1 for a charged supercell's images", "known_error": "In our tests on 31 lines of mostly covalent crystals with a gap and no oxygen or halogen, it missed the measured shifts by 0.3 eV on average, usually too high, and by about 0.9 in diamond, AlN and ZnS, while in ionic oxides most shifts were about 1 eV too high."}, "notes": ["The hole leaves the supercell charged. The screening part includes a correction of +0.27 eV for its periodic images, with the electrons' permittivity of 7.0 to 7.2 that our DFT code gives in r²SCAN.", "Counted from the valence band's top, as the known error's measurements of such crystals are too, a shift tells as much of that top as of the atom's charge. Counted from the Fermi level, as most spectra are, the line would lie higher by up to that top's real distance from the conduction band. The top is r²SCAN's, whose error differs between kinds of state, so a small shift between two crystals with unlike tops may be the functional's.", "The sites of S are numbered as the structure lists them, and a value without a site is the mean over its atoms.", "A positive shift is a higher binding energy than the reference's. The initial-state part is from the level's depth in the ground state, and the screening part is positive where the hole is screened less well than in the reference. Satellites, vibrations and surfaces are left out.", "The level's depth is from the crystal's own cell, and the screening part from two runs of the supercell with the same settings, with the hole and without. There the hole's atom is a species of its own, and the others may have softer PAW files.", "The reference was calculated at its measured structure.", "The remaining notes are on the crystal's structure and ground state.", "The gap in r²SCAN is typically 20 to 30% too narrow, by our tests."], "values": {"binding_energy_from_the_valence_band_top_eV": 160.27, "binding_energy_shift_eV": -0.54, "initial_state_part_eV": -1.16, "screening_part_eV": 0.62, "binding_energy_from_the_valence_band_top_by_site_eV": {"S1": 160.23, "S2": 160.29}, "binding_energy_shift_by_site_eV": {"S1": -0.58, "S2": -0.52}, "initial_state_part_by_site_eV": {"S1": -1.2, "S2": -1.14}, "screening_part_by_site_eV": {"S1": 0.62, "S2": 0.62}, "counted_from": "the valence band's top", "reference_counted_from": "the Fermi level"}, "structure": {"origin_choice": 2, "cell": {"a": 7.414, "b": 10.418, "c": 22.121}, "sites": [["Sc", "16g", 0.125, 0.125, 0.0414], ["Sc", "16g", 0.125, 0.125, 0.3775], ["S", "16e", 0.3654, 0.125, 0.125], ["S", "32h", 0.1166, 0.3702, 0.2056]], "relaxed_in": "r²SCAN", "starting_structure": "a calculated one from the Materials Project"}, "ground_state": {"method": "r²SCAN", "program": "our DFT code", "energy_above_hull_meV_per_atom": 0, "magnetic_order": "none"}, "run_times": {"this_property": ["Our DFT code, r²SCAN DFPT permittivity and Born charges with their ground state (20 atoms, 48 k-points, further k-points of its own for the field's response): 64 s on 16 vCPUs (AMD EPYC).", "pydefect, image-charge correction: 2 s on 4 vCPUs (AMD EPYC).", "Its runs, timed or not, include those on its reference."]}}